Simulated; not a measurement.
{"formula": "Ru2Si", "space_group": "I4/mmm", "property": "plasma frequency and Fermi velocity", "method": {"name": "r²SCAN", "program": "The DFT code and BoltzTraP2 26.3.1", "known_error": "In our tests on 28 metals, its plasma frequencies missed the measured ones by 13% in the median and were mostly too high, most of all in the magnets Fe and FeSn, at 1.7 and 2.6 times the measured."}, "notes": ["BoltzTraP2 interpolated the bands from 3159 irreducible k-points. The sums over the Fermi surface are at 300 K, without spin–orbit coupling. The plasma frequency is Drude's, unscreened. All electrons are taken to have one mean free path λ, which isn't calculated. Correlations that make electrons heavier are left out."], "caution": "The crystal's structure or ground state is in some doubt; see the notes after the results.", "values": {"plasma_frequency_eV": 6.17, "rms_fermi_velocity_1e5_m_per_s": 4.65, "resistivity_times_mean_free_path_1e-16_ohm_m2": 6.6, "lowest_plasma_frequency_eV": 5.03, "highest_plasma_frequency_eV": 6.66, "resistivity_times_mean_free_path_along_best_axis_1e-16_ohm_m2": 5.93, "resistivity_times_mean_free_path_along_worst_axis_1e-16_ohm_m2": 8.51}, "structure": {"cell": {"a": 2.866, "c": 9.383}, "sites": [["Ru", "4e", 0, 0, 0.3507], ["Si", "2a", 0, 0, 0]], "relaxed_in": "r²SCAN", "starting_structure": "a calculated one from the Alexandria database"}, "ground_state": {"method": "r²SCAN", "program": "dft", "energy_above_hull_meV_per_atom": 69, "magnetic_order": "none"}, "notes_on_the_results": {"notes": ["The plasma frequency is 6.66 eV in the ab plane and 5.03 along c, with a root mean square of 6.17. On their own k-mesh, these sums have 0.86 states per eV and atom at the Fermi level.", "The resistivity times λ is 5.93 × 10⁻¹⁶ Ω m² in the ab plane and 8.51 along c, with a harmonic mean of 6.60.", "The remaining notes are on the crystal's structure and ground state.", "Another structure of this formula, one from the Materials Project in space group Pnma, lies 29 meV per atom below the crystal."]}, "run_times": {"this_property": ["r²SCAN single point with band energies, 8 runs (3 atoms, 1,125 k-points): from 8 s (bands at 320 k-points) to 15 s (bands at 1,579 k-points) on 4 vCPUs (Intel Xeon), summing to 94 s.", "BoltzTraP2, band interpolation and Boltzmann transport, 4 runs (3 atoms, 5 bands): from 13 s (180 irreducible k-points) to 87 s (3,159 irreducible k-points) on 4 vCPUs (Intel Xeon), summing to 2.2 min.", "Together these used 15 vCPU-minutes."]}}